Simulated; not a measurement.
{"formula": "BiF3", "space_group": "Pnma", "property": "dielectric response", "method": {"name": "r²SCAN perturbation theory, at 0 K", "program": "our DFT code", "known_error": "In our tests of r²SCAN on salts of Pb or Bi, without spin–orbit coupling, the static permittivity was typically 17% from the measured one and up to 68% (12 crystals), and no electronic permittivity under 10 was compared with a measurement."}, "notes": ["The indices and the reflectance, at normal incidence, hold well below the gap and above the vibrations, and the polarisability is by Clausius and Mossotti's relation. A single permittivity is a mean over directions, and the single index and the reflectance follow from the mean electronic permittivity. The principal indices are listed lowest first, and the birefringence is their spread.", "Tensors have x along a and y in the plane of a and b, and a Born tensor is that of the atom at its site's listed position, with a row for each direction of the field. An element's sites are numbered in the structure's order.", "The listed frequencies are harmonic, at Γ and transverse, with each degenerate set given once. Stability away from Γ wasn't calculated.", "The remaining notes are on the crystal's structure and ground state.", "Without spin–orbit coupling, the gap in r²SCAN of a compound of Pb, Bi or Po can be far wider than the real one, as it is in PbTe and Bi₂Te₃.", "With spin–orbit coupling a gap in r²SCAN is usually too narrow, so it needn't be nearer the real one than the gap without."], "values": {"static_permittivity": 51.1, "electronic_permittivity": 3.43, "ionic_permittivity": 47.6, "refractive_index": 1.85, "principal_refractive_indices": [1.809, 1.867, 1.876], "birefringence": 0.067, "reflectance_below_the_gap": 0.089, "electronic_polarisability_Å3_per_formula_unit": 5.93, "static_permittivity_tensor": [[60.0, 0, 0], [0, 69.0, 0], [0, 0, 24.1]], "electronic_permittivity_tensor": [[3.52, 0, 0], [0, 3.49, 0], [0, 0, 3.27]], "born_charges_e": [{"site": "Bi", "mean": 4.86, "tensor": [[5.17, 0, 0.73], [0, 5.11, 0], [0.23, 0, 4.29]]}, {"site": "F1", "mean": -1.55, "tensor": [[-2.14, 0, 0.99], [0, -0.61, 0], [1.01, 0, -1.91]]}, {"site": "F2", "mean": -1.65, "tensor": [[-1.52, 0.05, 0.48], [0.05, -2.25, 0.67], [0.66, 0.59, -1.19]]}], "infrared_active_frequencies_cm-1": [81, 94, 95, 141, 144, 179, 183, 196, 204, 222, 247, 262, 323, 342, 415, 441], "permittivity_that_each_adds": [14.8, 0.01, 21.3, 6.36, 3.65, 0.24, 0.09, 0.24, 0.32, 0.24, 0.09, 0.01, 0.0, 0.18, 0.11, 0.0], "other_optical_frequencies_cm-1": [44, 67, 84, 88, 95, 100, 121, 126, 129, 134, 143, 160, 176, 189, 195, 213, 216, 216, 228, 251, 264, 273, 274, 281, 304, 313, 317, 338, 460], "highest_polar_longitudinal_frequency_cm-1": 475}, "measured": ["Measured on BiF3 (cubic, Fm-3m): refractive index 1.74 (at 589 nm).", "Measured on BiF3 (phase not stated): refractive index 1.74 (at 589 nm)."], "structure": {"cell": {"a": 6.552, "b": 7.051, "c": 4.814}, "sites": [["Bi", "4c", 0.1368, 0.25, 0.0355], ["F", "4c", 0.4635, 0.25, 0.876], ["F", "8d", 0.1641, 0.5594, 0.8593]], "relaxed_in": "r²SCAN", "starting_structure": "a calculated one from the Materials Project"}, "ground_state": {"method": "r²SCAN", "program": "our DFT code", "energy_above_hull_meV_per_atom": 0, "magnetic_order": "none"}, "notes_on_the_results": {"notes": ["Of the 47.6 that the ions add to the mean permittivity, 21.3 comes from the vibration at 95 cm⁻¹ (kinetic energy 79% F and 21% Bi), 14.8 from that at 81 cm⁻¹ (62% Bi and 38% F) and 6.36 from that at 141 cm⁻¹ (76% F and 24% Bi). The polar vibrations' mean frequency, weighted by what each adds and taken over inverse squares, is 96 cm⁻¹.", "The lowest optical vibration's kinetic energy is 99% Bi, and the highest one's 99% F.", "The structure's symmetry forbids piezoelectricity.", "The remaining notes are on the crystal's structure and ground state.", "Only estimates put some other structures of this formula higher, so one may still be lower. They rest partly on stored DFT results in ABINIT's r²SCAN and our DFT code's r²SCAN+D4, shifted by a fit to the scale of our DFT code's r²SCAN, and partly on structures that a learned potential relaxed, and DFT didn't."]}, "run_times": {"this_property": ["Our DFT code, r²SCAN DFPT Γ-point phonons, permittivity and Born charges with their ground state (16 atoms, 48 k-points, 192-point k-mesh for the field's response in a reduced basis): 2.0 min on 16 vCPUs (AMD EPYC)."]}}